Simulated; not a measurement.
{"formula": "Na8Si7O18", "space_group": "R-3m", "property": "Bader charges", "method": {"name": "r²SCAN, with Bader's analysis of the density", "program": "our DFT code", "known_error": "In our tests on over 100 crystals, our DFT code's and VASP's mean charges of an element differed by 0.01 e in the median, and by about 0.3 e at most, in perchlorates, where our DFT code's match a calculation with all the electrons."}, "notes": ["Sites are numbered by element in the order of the structure's list, and are given only where an element's atoms differ by 0.05 e or more.", "A Bader charge is not an oxidation state: in a salt it's usually smaller, and in an alloy it also counts how the atoms share the space.", "Our own script averages the atoms' charges, and gives any maximum of the density on a bond between two like atoms of a non-metal or metalloid to those atoms.", "The remaining notes are on the crystal's structure and ground state.", "The measured crystal that matches it was made under high pressure, and may be only metastable at normal pressure.", "The gap in r²SCAN is typically 20 to 30% too narrow, by our tests."], "structure": {"cell": {"a": 9.896, "c": 12.995}, "sites": [["Na", "6c", 0, 0, 0.2349], ["Na", "9d", 0.5, 0, 0.5], ["Na", "9e", 0.5, 0, 0], ["Si", "3a", 0, 0, 0], ["Si", "18h", 0.1557, 0.8443, 0.5724], ["O", "18g", 0.2655, 0, 0.5], ["O", "18h", 0.0834, 0.9166, 0.0854], ["O", "18h", 0.1105, 0.8895, 0.6775]], "relaxed_in": "r²SCAN", "starting_structure": "a measured one from the Crystallography Open Database"}, "values": {"mean_charges_e": {"Na": 0.88, "Si": 3.33, "O": -1.69}, "charges_of_unlike_sites_e": {"O1": -1.72, "O2": -1.68, "O3": -1.66}, "mean_basin_volumes_Å3": {"Na": 7.7, "Si": 2.8, "O": 15.8}}, "ground_state": {"method": "r²SCAN", "program": "our DFT code", "energy_above_hull_meV_per_atom": 30, "magnetic_order": "none"}, "run_times": {"this_property": ["Our DFT code, r²SCAN single point with Bader charges (33 atoms, 108 k-points): 17 s on 16 vCPUs (AMD EPYC)."]}}